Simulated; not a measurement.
{"formula": "EuO", "space_group": "Fm-3m", "property": "the elastic constants, and the bulk, shear and Young's moduli", "method": {"name": "small strains, starting from the crystal as relaxed in LAK", "program": "VASP 6.6.1", "run_in": "LAK", "as_run": ["VASP strained the relaxed crystal, in LAK."], "in_general": "The cell is strained slightly along each independent direction, its atoms are relaxed, and the elastic constants are read from the stresses, in the ground state's own method and magnetic order. The moduli are Hill's means for a dense polycrystal at 0 K. They say how a perfect crystal gives at first, and nothing of when it yields or breaks. Our DFT code, VASP or ABINIT gives the forces and stresses, and our own scripts fit the constants to them. Outside our DFT code they also relax the atoms, and they correct VASP's stress for its cutoff.", "caveats": ["The ground state's runs didn't search the filling of the open d or f shell, so a state of lower energy, perhaps with a gap, may have been missed."]}, "notes": ["VASP strained the relaxed crystal, in LAK."], "structure": {"cell": {"a": 5.123}, "sites": [["Eu", "4a", 0, 0, 0], ["O", "4b", 0.5, 0.5, 0.5]], "relaxed_in": "LAK", "starting_structure": "a measured one from the Crystallography Open Database"}, "values": {"bulk_modulus_in_GPa": 113, "shear_modulus_in_GPa": 62, "Young's_modulus_in_GPa": 157}, "notes_on_the_results": {"notes": ["Elastic constants in GPa (atoms relaxed under strains of about 2%): C₁₁ = 214, C₁₂ = 62.2, C₄₄ = 54.4.", "A polycrystal, by Hill's mean: bulk modulus 113 GPa, shear modulus 62.1 GPa, Young's modulus 157 GPa, Poisson's ratio 0.27."]}, "run_times": {"this_calculation": ["The learned potential PET-OMat, finite-difference Hessian to precondition DFT's relaxation, 3 runs (2 atoms): 1 s each on 4 vCPUs (Intel Xeon), summing to 3 s.", "VASP, LAK relaxation in a fixed cell for the elastic constants, 2 runs (2 atoms, 23×23×23 k-mesh, spin-polarised, 1 step): 23 to 38 min each on 32 vCPUs (Intel Xeon).", "VASP, LAK relaxation in a fixed cell for the elastic constants (2 atoms, 23×23×23 k-mesh, spin-polarised, 1 step): 7.3 min on 16 vCPUs (AMD EPYC).", "Together these used 34 vCPU-hours."]}}